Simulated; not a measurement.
{"formula": "LaYGa6", "space_group": "P-6m2", "property": "electric field gradients and quadrupole couplings", "method": {"name": "r²SCAN", "program": "dft", "known_error": "In our tests on 74 crystals, 83 quadrupole couplings of various elements lay typically 10% from the measured ones, and within 25% four times in five, though small ones can be far off."}, "notes": ["The gradients are for atoms at rest. Vzz is the tensor's principal value of largest size. A coupling is the size of eQVzz/h, for the isotope's tabulated quadrupole moment Q (Stone, IAEA, INDC(NDS)-0833, 2021). A site's number counts its element's sites in the structure's order."], "caution": "Some of these results are doubtful; see the notes after them.", "structure": {"cell": {"a": 6.477, "c": 4.5}, "sites": [["La", "1a", 0, 0, 0], ["Y", "1d", "1/3", "2/3", 0.5], ["Ga", "3j", 0.5236, 0.4764, 0], ["Ga", "3k", 0.8053, 0.1947, 0.5]], "relaxed_in": "r²SCAN", "starting_structure": "a calculated one from the Open Quantum Materials Database"}, "values": {"sites": {"La": {"Vzz_1e21_V_per_m2": -1.45, "asymmetry": 0.0, "isotope": "139La", "quadrupole_coupling_size_MHz": 7.21, "highest_NQR_line_MHz": 1.55}, "Y": {"Vzz_1e21_V_per_m2": -0.86, "asymmetry": 0.0}, "Ga1": {"Vzz_1e21_V_per_m2": 0.39, "asymmetry": 0.18, "Vzz_axis": "along c", "isotope": "69Ga", "quadrupole_coupling_size_MHz": 1.63, "highest_NQR_line_MHz": 0.82}, "Ga2": {"Vzz_1e21_V_per_m2": -1.98, "asymmetry": 0.2, "Vzz_axis": "at right angles to c", "isotope": "69Ga", "quadrupole_coupling_size_MHz": 8.2, "highest_NQR_line_MHz": 4.13}}}, "ground_state": {"method": "r²SCAN", "program": "dft", "energy_above_hull_meV_per_atom": 35, "magnetic_order": "none"}, "notes_on_the_results": {"notes": ["At Ga1, a coarser mesh of k-points changes the gradient by 10%.", "By Löwdin's projections, Ga1's p orbital along the axis of Vzz holds 0.68 electrons, and the two across it 0.69 each on average; Ga2's p orbital along the axis of Vzz holds 0.71 electrons, and the two across it 0.68 each on average. These counts move charge from anions to cations, so they compare only between sites with like neighbours, and to about 0.03 electron. In our tests an imbalance of under 0.2 electron followed the gradient poorly.", "At La and Y, a coarser mesh of k-points may change the gradient by up to a quarter, or by 0.04 × 10²¹ V/m² where it is small."]}, "run_times": {"this_property": ["r²SCAN single point with electric field gradients (8 atoms, 3,042 k-points): 17 s on 16 vCPUs (AMD EPYC).", "r²SCAN single point with electric field gradients (8 atoms, 1,400 k-points): 43 s on 4 vCPUs (AMD EPYC).", "r²SCAN single point (8 atoms, 704 k-points): 31 s on 4 vCPUs (AMD EPYC).", "Together these used 9.5 vCPU-minutes."]}}